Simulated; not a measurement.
{"formula": "YPt7Sb2P2", "space_group": "I4/mmm", "property": "optical response and colour of a metal", "method": {"name": "r²SCAN", "program": "dft", "known_error": "In our tests on 21 metals, its reflectance near 633 nm missed the measured one by 4 percentage points in the median, but by 19 to 28 in copper, TiN and AuAl₂, and in an earlier test by 38 in VN."}, "notes": ["The spectrum is that of independent particles, without local fields or spin–orbit coupling. The free electrons' damping isn't calculated, but taken as 0.1 eV. The transitions between bands are smeared by 0.1 eV, and their lifetimes, which would smooth peaks and dips, are left out.", "A reflectance is a flat surface's at normal incidence, and the colour is that of its mirror reflection in daylight. They and ε are means over polarisations. The film is free-standing and has that mean ε, and the sunlight is AM1.5G. The sphere is far smaller than the wavelength, and a value for a range is a mean over photon energy.", "The lowest plasmon is taken as the first energy at which ε₁ rises through zero with an ε₂ under 2, or under 5 if that zero is sharp. The strongest peak of energy loss can lie far higher. Over 8 eV ε₁ often grazes zero, so the plasmon can be many eV wide, and another zero could have counted. Its energy hasn't been tested against measurement."], "structure": {"cell": {"a": 3.94, "c": 29.411}, "sites": [["Y", "2a", 0, 0, 0], ["Pt", "2b", 0, 0, 0.5], ["Pt", "4e", 0, 0, 0.3028], ["Pt", "8g", 0, 0.5, 0.0748], ["Sb", "4e", 0, 0, 0.2113], ["P", "4e", 0, 0, 0.381]], "relaxed_in": "r²SCAN", "starting_structure": "a calculated one from the Alexandria database"}, "values": {"unscreened_plasma_energy_of_free_electrons_eV": 3.93, "least_unscreened_plasma_energy_over_polarisations_eV": 3.34, "polarisation_of_plasmon_and_onset": "across c", "lowest_plasmon_eV": 16.06, "interband_onset_eV": null, "reflectance_percent": {"450 nm": 59, "550 nm": 60, "633 nm": 57, "650 nm": 57}, "permittivity_at_633_nm": {"ε1": -0.14, "ε2": 26}, "interband_ε2": {"0.5 eV": 60, "0.75 eV": 39, "1 eV": 39, "1.25 eV": 38, "1.5 eV": 29, "2 eV": 26, "3 eV": 14, "5 eV": 7.2}, "plasmonic_quality_−ε1/ε2_at_633_nm": 0.01, "colour_CIELAB": {"L*": 81, "a*": -1, "b*": 0, "C*": 1}, "sunlight_absorbed_by_an_opaque_piece_percent": 40, "daylight_through_a_10_nm_film_percent": 17, "width_of_hyperbolic_range_eV": 0.0, "absorption_of_a_small_sphere_in_water_um2_per_um3": {"400 to 700 nm": 12, "700 to 1350 nm": 4.3}, "mean_interband_ε2_from_800_to_2500_nm": 39}, "ground_state": {"method": "r²SCAN", "program": "dft", "energy_above_hull_meV_per_atom": 8, "magnetic_order": "none"}, "notes_on_the_results": {"notes": ["The free electrons' plasma energy is 3.93 eV (4.2 across c and 3.3 along c). The plasmon is given for light polarised across c, where the crystal conducts best. That polarisation's ε₁ first rises through zero at 9.06 eV, but with an ε₂ of 3.1 that is too damped to count as a plasmon. With such a loss a zero counts only if its width is under a fifth of its energy, and this one's width is 4.38 eV. The lowest zero that is sharp, or has little loss, is the plasmon at 16.06 eV.", "For light polarised across c, the ε₂ of the transitions between bands is already over 1 at 0.3 eV, the lowest energy that is looked at, so no onset is given. A clear window, in which it stays under 1 just above the plasmon, is looked for only where the plasmon lies under 5 eV.", "At 633 nm, by axis, ε is −3.0 + 31i across c and 5.6 + 17i along c. Depending on the polarisation, it reflects 62% across c and 47% along c, a contrast of 15 points.", "The absorption of a small sphere of it in water has no strong, clear peak between 0.5 and 5 eV, but rises to 70 μm² per μm³ by 5 eV. The sphere's plasmon needs ε₁ near −3.5 and a small ε₂.", "From 0.81 eV to 3.90 eV, ε₁ is negative for one polarisation and positive for another, and that is the widest of several such stretches. But to count as hyperbolic it has to be larger in size than ε₂ in both, and no such range is 0.05 eV wide. Within that stretch it comes nearest at 2.64 eV, where ε is −10 + 22i across c and 4.5 + 14i along c."]}, "run_times": {"this_property": ["r²SCAN single point with independent-particle optics (12 atoms, 256 k-points, 128-point k-mesh for the optics, 199 bands, k·p interpolation between the k-points): 2.5 min on 4 vCPUs (AMD EPYC)."]}}